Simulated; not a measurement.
{"formula": "BaTa2O6", "space_group": "C2/m", "property": "orbital make-up of the electronic states", "method": {"name": "r²SCAN, with Löwdin's projections of the states", "program": "our DFT code", "known_error": "In our tests on 61 crystals, our DFT code and VASP agreed within 0.05 eV on a centre and 1 point on a share nine times in ten, but another choice of orbitals often changes a share by 10 to 60% of itself, and typically moves a centre by 0.1 eV, or by 0.3 for an early metal's d and 0.7 for a metal's p."}, "notes": ["Our DFT code projects the states on free atoms' orbitals, made orthogonal by Löwdin's method, and our own script averages over energy, so counts and shares are approximate.", "A shell's centre is the mean energy of the middle 80% of its filled states, over all its element's atoms, and its marks are the means around their 10% and 90% points. Its count includes its share of the bonds, so a formally empty shell has one too.", "What a shell has below the lowest energy that is counted, as in the 2s bands of N, O and F, is left out, so its count can be short.", "Energies are from the valence-band top, and states are counted down to −12 eV, or −17 for Ba 5p. A shell may have gaps between its marks, so its centre is a mean and needn't be a level. Weight in a distant band can pull a mark far out, and the centre too.", "The shares of the highest filled and the lowest empty state are means over any states that are degenerate with them. Those within 0.3 eV can differ, since a flatter band nearby can outweigh that state.", "The rest of the states lies in shells that aren't named, such as most elements' outer s, or in no orbital, as between the atoms. Most metals' empty p shells aren't projected on, so their neighbours' counts and shares take in part of that weight.", "The empty d shell of Ba is projected on for the shares, and not for the counts.", "The d shell of Ba is wide enough to take in part of the neighbours' states, so its weight in the filled states can be too high.", "These states are calculated without spin–orbit coupling, which would split Ba 5p and Ta 5d.", "The remaining notes are on the crystal's structure and ground state.", "In a wide-gap oxide of Ti, V, Nb, Ta, Mo or W, the gap in r²SCAN is typically 0 to 15% below the measured edge of absorption, by our tests."], "values": {"filled_shells": {"Ba 5p": {"electrons_per_atom": 5.9, "centre_eV": -9.79, "lower_mark_eV": -10.0, "upper_mark_eV": -8.6}, "Ta 5d": {"electrons_per_atom": 2.4, "centre_eV": -3.25, "lower_mark_eV": -4.9, "upper_mark_eV": -1.4}, "O 2p": {"electrons_per_atom": 5.0, "centre_eV": -2.01, "lower_mark_eV": -4.4, "upper_mark_eV": -0.5}}, "shares_within_0.3_eV_of_the_valence_band_top_percent": {"O 2p": 94, "Ba 5d": 1, "Ta 5d": 1, "the rest": 4}, "shares_within_0.3_eV_of_the_conduction_band_bottom_percent": {"Ta 5d": 81, "O 2p": 14, "Ba 5d": 2, "the rest": 3}, "shares_of_the_highest_filled_state_percent": {"O 2p": 95, "the rest": 5}, "shares_of_the_lowest_empty_state_percent": {"Ta 5d": 85, "O 2p": 11, "Ba 5d": 3, "the rest": 1}}, "structure": {"cell": {"a": 9.926, "b": 3.901, "c": 7.873, "beta": 112.29}, "sites": [["Ba", "2a", 0, 0, 0], ["Ta", "4i", 0.1729, 0, 0.6098], ["O", "4i", 0.0061, 0, 0.6636], ["O", "4i", 0.3028, 0, 0.4394], ["O", "4i", 0.3097, 0, 0.8426]], "relaxed_in": "r²SCAN", "starting_structure": "a calculated one from the Alexandria database"}, "ground_state": {"method": "r²SCAN", "program": "our DFT code", "energy_above_hull_meV_per_atom": 66, "magnetic_order": "none"}, "notes_on_the_results": {"notes": ["The highest energy at which Ba 5p holds most of the states is −9.52 eV, and the next band begins 3.90 eV above that.", "The remaining notes are on the crystal's structure and ground state.", "The crystal lies 66 meV per atom above another structure of this formula, one built by analogy with a form of BaNb₂O₆, in space group Pbam."]}, "run_times": {"this_property": ["Our DFT code, r²SCAN single point with density of states, 2 runs (9 atoms, 8×8×8 k-mesh, 16×16×16 k-mesh for the density of states): 37 to 39 s each on 16 vCPUs (AMD EPYC).", "Of these, the runs added for the analysis of the shells (methods run: r²SCAN) used 9.9 vCPU-minutes.", "Of these, the runs added for the analysis of the band edges (methods run: r²SCAN) used 10 vCPU-minutes.", "A calculation may also rest on runs that weren't added for it."]}}